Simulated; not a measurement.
{"formula": "PbBiSbO6", "space_group": "P-31c", "property": "orbital make-up of the electronic states", "method": {"name": "r²SCAN, with Löwdin's projections of the states", "program": "our DFT code", "known_error": "In our tests on 61 crystals, our DFT code and VASP agreed within 0.05 eV on a centre and 1 point on a share nine times in ten, but another choice of orbitals often changes a share by 10 to 60% of itself, and typically moves a centre by 0.1 eV, or by 0.3 for an early metal's d and 0.7 for a metal's p."}, "notes": ["Our DFT code projects the states on free atoms' orbitals, made orthogonal by Löwdin's method, and our own script averages over energy, so counts and shares are approximate.", "A shell's centre is the mean energy of the middle 80% of its filled states, over all its element's atoms, and its marks are the means around their 10% and 90% points. Its count includes its share of the bonds, so a formally empty shell has one too.", "What a shell has below the lowest energy that is counted, as in the 2s bands of N, O and F, is left out, so its count can be short.", "Energies are from the valence-band top, and states are counted down to −12 eV, or −17 for Pb 6s, Bi 6s and Sb 5s. A shell may have gaps between its marks, so its centre is a mean and needn't be a level. Weight in a distant band can pull a mark far out, and the centre too.", "The shares of the highest filled and the lowest empty state are means over any states that are degenerate with them. Those within 0.3 eV can differ, since a flatter band nearby can outweigh that state.", "The rest of the states lies in shells that aren't named, such as most elements' outer s, or in no orbital, as between the atoms.", "These states are calculated without spin–orbit coupling, which would split Bi 6p, Pb 6p and Sb 5p.", "The remaining notes are on the crystal's structure and ground state.", "The gap in r²SCAN is typically 20 to 30% too narrow, by our tests.", "With spin–orbit coupling a gap in r²SCAN is usually too narrow, so it needn't be nearer the real one than the gap without."], "values": {"filled_shells": {"Pb 6s": {"electrons_per_atom": 0.9, "centre_eV": -7.64, "lower_mark_eV": -8.7, "upper_mark_eV": -6.2}, "Pb 6p": {"electrons_per_atom": 0.9, "centre_eV": -4.04, "lower_mark_eV": -5.4, "upper_mark_eV": -2.5}, "Bi 6s": {"electrons_per_atom": 1.9, "centre_eV": -8.41, "lower_mark_eV": -10.2, "upper_mark_eV": -0.8}, "Bi 6p": {"electrons_per_atom": 1.2, "centre_eV": -4.03, "lower_mark_eV": -6.2, "upper_mark_eV": -2.4}, "Sb 5s": {"electrons_per_atom": 0.7, "centre_eV": -8.28, "lower_mark_eV": -9.6, "upper_mark_eV": -6.4}, "Sb 5p": {"electrons_per_atom": 1.1, "centre_eV": -4.86, "lower_mark_eV": -5.5, "upper_mark_eV": -3.2}, "O 2p": {"electrons_per_atom": 5.0, "centre_eV": -2.81, "lower_mark_eV": -6.2, "upper_mark_eV": -1.1}}, "shares_within_0.3_eV_of_the_valence_band_top_percent": {"O 2p": 78, "Bi 6s": 17, "Bi 6p": 1, "the rest": 3}, "shares_within_0.3_eV_of_the_conduction_band_bottom_percent": {"O 2p": 38, "Pb 6s": 27, "Bi 6p": 17, "Sb 5s": 5, "Bi 6s": 1, "the rest": 12}, "shares_of_the_highest_filled_state_percent": {"O 2p": 78, "Bi 6s": 19, "the rest": 2}, "shares_of_the_lowest_empty_state_percent": {"O 2p": 35, "Pb 6s": 26, "Bi 6p": 19, "Sb 5s": 6, "the rest": 13}}, "structure": {"cell": {"a": 5.491, "c": 9.83}, "sites": [["Pb", "2c", "1/3", "2/3", 0.25], ["Bi", "2b", 0, 0, 0], ["Sb", "2d", "2/3", "1/3", 0.25], ["O", "12i", 0.0243, 0.3716, 0.6368]], "relaxed_in": "r²SCAN", "starting_structure": "a calculated one from the Alexandria database"}, "ground_state": {"method": "r²SCAN", "program": "our DFT code", "energy_above_hull_meV_per_atom": 37, "magnetic_order": "none"}, "run_times": {"this_property": ["Our DFT code, r²SCAN single point with density of states (18 atoms, 108 k-points, 864-point k-mesh for the density of states): 27 s on 16 vCPUs (Intel Xeon)."]}}